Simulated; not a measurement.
{"formula": "RbMnTiSe3", "space_group": "P2_1/m", "property": "altermagnetism and spin splitting", "method": {"name": "r²SCAN+rVV10", "program": "dft", "known_error": "Its classing of a given order agreed with a second analysis for all 137 antiferromagnets in our tests, so it is as sure as the calculated order and structure."}, "notes": ["In the calculated order, spins are opposed in all of the Mn–Ti pairs at 3.16 Å and in none at 3.32 Å. The real crystal's pattern can be another.", "The remaining notes are on the crystal's structure and ground state.", "Without a U, the gap in r²SCAN+rVV10 of a compound with moments on an open d shell can be several times too narrow.", "r²SCAN+rVV10 can choose the wrong magnetic order, or give one to a crystal that really has none."], "structure": {"cell": {"a": 3.875, "b": 10.187, "c": 7.822, "beta": 103.23}, "sites": [["Rb", "2e", 0.2411, 0.25, 0.5043], ["Mn", "2e", 0.4973, 0.25, 0.0663], ["Ti", "2a", 0, 0, 0], ["Se", "2e", 0.9113, 0.25, 0.8685], ["Se", "4f", 0.379, 0.5447, 0.7683]], "relaxed_in": "r²SCAN+rVV10", "starting_structure": "a calculated one from the Alexandria database"}, "values": {"is_altermagnet": false, "largest_spin_moment_within_a_sphere_μB": 3.93}, "ground_state": {"method": "r²SCAN+rVV10", "program": "dft", "energy_above_hull_meV_per_atom": 37, "magnetic_order": "antiferromagnetic"}, "notes_on_the_results": {"notes": ["It isn't an altermagnet, since a translation takes one spin's atoms to the other's, which makes the two spins' bands the same at every k-point. None of the orders that were searched is one.", "The remaining notes are on the crystal's structure and ground state.", "The crystal's relaxation began in space group Cmcm with 12 atoms in the primitive cell, and didn't keep that symmetry."]}}